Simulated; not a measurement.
{"formula": "MgMoTeO6", "space_group": "P2_12_12", "property": "point defect", "of": {"defect": "Mo on Te's site"}, "method": {"name": "HSE06 supercell at one k-point, with the atoms held where r²SCAN+rVV10 left them after a search in PBEsol, and corrected for its size", "program": "VASP 6.6.1, with our DFT code for the band gap and the permittivities, and pydefect 0.10.1 for the correction", "known_error": "This sort of defect wasn't checked systematically, but donors' levels deeper than 0.1 eV were 0.3 eV from measured ones on average, and anion vacancies' 0.5 eV."}, "notes": ["Charges from +2 to −4 were calculated, in a supercell of 72 atoms whose images lie 10.3 Å apart. There, at one mean-value k-point, away from Γ, VASP relaxed 27 defect structures with PBEsol, and then, with r²SCAN+rVV10, the best at each charge that the defect held. A relaxation stops, often at its first step in the second functional, once it is predicted to gain under 4 meV more in the first or 8 meV in the second, and that gain is counted. One that runs out of steps may have up to 50 meV left. The size correction (after Kumagai and Oba) uses a static permittivity of 6 to 21 by axis.", "Where Mo has a partly filled d or f shell, its levels are less sure, since its structures and spins come from semilocal functionals, and a hybrid too can misplace such a shell.", "Each charge's spin was chosen at a k-point that splits degenerate levels, and in PBEsol unless another came close there, so a higher one may be the true one. Only the nearest neighbours are listed, so longer bonds may be left out.", "In such a compound of Mo, HSE06's gap may be too wide as well as too narrow, and the levels' depths err with it.", "The remaining notes are on the crystal's structure and ground state.", "In a wide-gap oxide of Ti, V, Nb, Ta, Mo or W, the gap in r²SCAN+rVV10 is typically 0 to 15% below the measured edge of absorption, by our tests."], "caution": "Some of these results are doubtful; see the notes after them.", "structure": {"cell": {"a": 5.02, "b": 5.255, "c": 8.816}, "sites": [["Mg", "2a", 0, 0, 0.0317], ["Mo", "2b", 0, 0.5, 0.6889], ["Te", "2b", 0, 0.5, 0.2465], ["O", "4c", 0.1492, 0.2831, 0.5721], ["O", "4c", 0.2233, 0.671, 0.1065], ["O", "4c", 0.2346, 0.1733, 0.2068]], "relaxed_in": "r²SCAN+rVV10", "starting_structure": "a measured one from the Crystallography Open Database"}, "values": {"host_band_gap_eV": 4.19, "stable_charges": [2, 1, 0, -1], "transition_levels": [{"charges": "+2/+1", "above_valence_band_eV": 1.68, "below_conduction_band_eV": 2.52}, {"charges": "+1/0", "above_valence_band_eV": 2.51, "below_conduction_band_eV": 1.68}, {"charges": "0/-1", "above_valence_band_eV": 3.33, "below_conduction_band_eV": 0.86}]}, "ground_state": {"method": "r²SCAN+rVV10", "program": "our DFT code", "energy_above_hull_meV_per_atom": 11, "magnetic_order": "none"}, "notes_on_the_results": {"notes": ["VASP then ran HSE06 on six of the defect's structures and on the perfect cell, with the atoms held. Those are the states that were stable in r²SCAN or might become so, with any other spin that lay lowest in PBEsol but that neither of the two could hold, and the hybrid hasn't tested any other charge. The valence-band top is the perfect cell's highest level, moved by r²SCAN's step from its k-point to the true top, and the gap of 4.2 eV is HSE06's by our DFT code. These values leave out spin–orbit coupling, which narrows the ground state's gap by 0.03 eV.", "As the Fermi level rises through the gap, the defect's charge goes from +2 to +1, then 0, then −1. (+2/+1) lies 1.68 eV above the valence-band top and 2.52 eV below the conduction-band bottom. (+1/0) lies 2.51 eV above the valence-band top and 1.68 eV below the conduction-band bottom. (0/−1) lies 3.33 eV above the valence-band top and 0.86 eV below the conduction-band bottom.", "Counting from the valence-band top, the study from r²SCAN+rVV10's energies, in the same gap, has (+2/+1) at 1.81 eV; (+1/0) at 2.57 eV; (0/−1) at 3.32 eV.", "At a charge of +2, it has 4 O at 1.77 to 1.88 Å, where Te had 4 O at 1.89 to 2.11 Å, and lies 0.3 Å off the site, and 2 O atoms have moved 0.7 Å towards the defect's site. At a charge of +1, with one unpaired electron and 89% of the atoms' spin on one Mo, it has 4 O at 1.81 to 2.00 Å, where Te had 4 O at 1.89 to 2.11 Å, and 2 O atoms have moved 0.7 Å towards the defect's site. At a charge of 0, with two unpaired electrons and 89% of the atoms' spin on one Mo, it has 6 O at 1.89 to 2.26 Å, where Te had 4 O at 1.89 to 2.11 Å. At a charge of −1, with three unpaired electrons and 87% of the atoms' spin on one Mo, it has 6 O at 2.03 to 2.28 Å, where Te had 4 O at 1.89 to 2.11 Å.", "In HSE06 some of the charge is in a band at a charge of −2, so that state is left out.", "At a charge of +2, HSE06 leaves a force of 1.2 eV/Å, net of any in the perfect cell, on an atom, so that state might gain up to some tenths of an eV by relaxing."]}, "run_times": {"this_property": ["Our DFT code, r²SCAN single point, 2 runs (18 atoms): 19 s (48 k-points) and 27 s (150 k-points) on 4 vCPUs (AMD EPYC).", "Our DFT code, r²SCAN single point with band energies (18 atoms, 48 k-points, bands at 72 k-points): 12 s on 16 vCPUs (AMD EPYC).", "Our DFT code, r²SCAN single point with band energies, 3 runs (18 atoms): from 19 s (48 k-points, bands at 27 k-points) to 22 s (72 k-points, bands at 4 k-points) on 4 vCPUs (AMD EPYC), summing to 63 s.", "Our DFT code, HSE06 single point with band energies (18 atoms, 24 k-points, bands at 6 k-points): 81 s on 16 vCPUs (AMD EPYC).", "Our DFT code, r²SCAN DFPT Γ-point phonons, permittivity and Born charges with their ground state (18 atoms, 48 k-points, further k-points of its own for the field's response): 58 s on 16 vCPUs (AMD EPYC).", "pydefect, finite-size charge corrections, 34 runs: 1 to 3 s each on 4 vCPUs (AMD EPYC), summing to 77 s.", "Its runs, timed or not, include those on the perfect crystal, and the semilocal search for the defect's structures."]}}